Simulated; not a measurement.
{"material": "amorphous Nb₀.₉Hf₀.₁O₂.₁N₀.₂₃ on InAs", "family": "amorphous insulators on silicon, germanium and other cubic channels", "design": {"channel": "InAs", "host": "Nb", "guest": "Hf", "share": 0.1, "nitrogen": 0.1}, "what": "one periodic stack of amorphous Nb₀.₉Hf₀.₁O₂.₁N₀.₂₃ and InAs(001), with two interfaces", "formula": "Hf5In48Nb42As40N12O109", "method": "A stack is periodic, with two abrupt interfaces on InAs(001), and has no native oxide, interlayer, hydrogen or fixed charge. Both of the channel's faces end in In. The insulator has just enough extra anions to take the electrons of the faces' cut bonds. The insulator was melted and quenched between the faces by the learned potential PET-MAD, with every mass set to 25 u, under restraints that keep the channel whole, its back bonds free of anions, the anions apart and the film unpolarised. Then r²SCAN relaxed it for up to about eight steps at one k-point, with the channel's inner planes held, and lined up the two sides by the potentials at their atoms. The insulator's edges are medians over 6 cells of the glass alone, which PET-MAD quenched and r²SCAN relaxed. They are from PBE0 with 1/ε∞ of exact exchange, in one snapshot of PET-MAD's zero-point and 300 K vibrations. The channel's edges are HSE06's at r²SCAN's lattice, with the valence edge raised as spin–orbit coupling raises r²SCAN's. The code is our DFT code, but for the channel's lattice and spin–orbit shift and the glass's ε∞, which are VASP's.", "check_against_measurements": {"summary": "This method failed its check, against internal photoemission from one group on 12 channels and photoemission from seven groups on silicon. Between channels, a change in the insulator's conduction edge over the channel's valence edge was 0.68 eV off (root mean square), where 0.5 was allowed and predicting no change gives 0.70. A change of insulator was 0.69 eV off for electrons, against 0.64, and 0.87 for holes, against 0.92. Without silica, both were about twice as far off as predicting no change. Against internal photoemission, the conduction edges of insulators other than silica lay 0.5 eV too low on silicon, on average, and 0.5 eV too high on germanium. Barriers for holes were 0.7 eV too high on average, and Al₂O₃'s and HfO₂'s on silicon 0.9 to 2.3 eV too high. Nine of the alloy channels weren't compared, SiGe among them. The channel's gap, which the barrier for electrons subtracts, is unchecked, as are the density, the permittivity and the bonds.", "properties": {}}, "caveats": ["The potential feels no long-range field, and it sets where the ions near the interface end up, and so the interface's dipole. Melting eight pairs again in r²SCAN moved their mean barriers by up to 0.7 eV, and the standard errors leave that out.", "A stack has a gap if r²SCAN gives it over 0.3 eV at its one k-point. The others are averaged in, and the mean is unsound if they are the majority.", "By our own rule, a cell is partly crystallised if its cations' strongest Bragg peak is over half a perfect crystal's. Glassy ones have 0.15 to 0.4 of it, and some lie between.", "The hybrid's gaps of these glasses can miss those of real films by about 2 eV either way. Silica's is 9.9 eV against a measured 8.9 (Afanas'ev and Stesmans, 2000)."], "this_stack": {"electron_barrier_ev": 2.121, "hole_barrier_ev": 2.122, "r2scan_gap_at_one_k_point_ev": 1.315}, "mean_of_all_stacks": {"electron_barrier_ev": 1.987, "hole_barrier_ev": 2.255, "percent_with_a_gap": 90.0}, "partly_crystallised": false, "strongest_bragg_peak_of_the_cations": 0.198, "mean_atom_of_the_channel_faces": {"bonds_to_insulator_anions": 2.375, "bonds_to_insulator_cations": 0.188, "bonds_along_the_face": 0.0, "share_with_under_four_bonds": 0.0}, "largest_force_left_ev_angstrom": 0.108, "quench_ps": 13.8, "structure_from_learned_potential": {"lattice_angstrom": [[12.219, 0.0, 0.0], [0.0, 12.219, 0.0], [0.0, 0.0, 38.701]], "sites_fractional": [["In", 0.0117, 0.0305, 0.3825], ["In", 0.226, 0.2334, 0.3944], ["In", 0.0007, 0.5111, 0.4015], ["In", 0.2234, 0.7424, 0.3952], ["In", 0.4522, 0.9643, 0.3953], ["In", 0.7687, 0.2825, 0.3899], ["In", 0.516, 0.5228, 0.3985], ["In", 0.7357, 0.7241, 0.3912], ["As", 0.1195, 0.3822, 0.3584], ["As", 0.3666, 0.1203, 0.3561], ["As", 0.119, 0.8741, 0.3527], ["As", 0.3699, 0.6268, 0.3595], ["As", 0.6166, 0.3854, 0.3552], ["As", 0.8648, 0.1387, 0.3493], ["As", 0.6123, 0.8692, 0.3584], ["As", 0.8778, 0.6169, 0.3548], ["In", 0.0048, 0.2588, 0.3147], ["In", 0.2491, 0.9986, 0.3145], ["In", 0.9942, 0.7457, 0.315], ["In", 0.2493, 0.4974, 0.3174], ["In", 0.4974, 0.2479, 0.317], ["In", 0.7413, 0.9949, 0.3161], ["In", 0.4954, 0.7464, 0.3161], ["In", 0.749, 0.4989, 0.3151], ["As", 0.125, 0.125, 0.2763], ["As", 0.375, 0.375, 0.2763], ["As", 0.125, 0.625, 0.2763], ["As", 0.375, 0.875, 0.2763], ["As", 0.625, 0.125, 0.2763], ["As", 0.875, 0.375, 0.2763], ["As", 0.625, 0.625, 0.2763], ["As", 0.875, 0.875, 0.2763], ["In", 0.0, 0.0, 0.2368], ["In", 0.25, 0.25, 0.2368], ["In", 0.0, 0.5, 0.2368], ["In", 0.25, 0.75, 0.2368], ["In", 0.5, 0.0, 0.2368], ["In", 0.75, 0.25, 0.2368], ["In", 0.5, 0.5, 0.2368], ["In", 0.75, 0.75, 0.2368], ["As", 0.125, 0.375, 0.1973], ["As", 0.375, 0.125, 0.1973], ["As", 0.125, 0.875, 0.1973], ["As", 0.375, 0.625, 0.1973], ["As", 0.625, 0.375, 0.1973], ["As", 0.875, 0.125, 0.1973], ["As", 0.625, 0.875, 0.1973], ["As", 0.875, 0.625, 0.1973], ["In", 0.0, 0.25, 0.1579], ["In", 0.25, 0.0, 0.1579], ["In", 0.0, 0.75, 0.1579], ["In", 0.25, 0.5, 0.1579], ["In", 0.5, 0.25, 0.1579], ["In", 0.75, 0.0, 0.1579], ["In", 0.5, 0.75, 0.1579], ["In", 0.75, 0.5, 0.1579], ["As", 0.125, 0.125, 0.1184], ["As", 0.375, 0.375, 0.1184], ["As", 0.125, 0.625, 0.1184], ["As", 0.375, 0.875, 0.1184], ["As", 0.625, 0.125, 0.1184], ["As", 0.875, 0.375, 0.1184], ["As", 0.625, 0.625, 0.1184], ["As", 0.875, 0.875, 0.1184], ["In", 0.9945, 0.0088, 0.0765], ["In", 0.2512, 0.2477, 0.0807], ["In", 0.0005, 0.499, 0.0807], ["In", 0.2521, 0.7485, 0.078], ["In", 0.4982, 0.0024, 0.0805], ["In", 0.7494, 0.2511, 0.0772], ["In", 0.4975, 0.5064, 0.0776], ["In", 0.7526, 0.7461, 0.0823], ["As", 0.1328, 0.38, 0.0433], ["As", 0.3756, 0.1272, 0.0401], ["As", 0.1209, 0.8749, 0.0386], ["As", 0.3888, 0.6422, 0.0369], ["As", 0.6288, 0.3838, 0.0371], ["As", 0.8772, 0.1426, 0.0329], ["As", 0.6382, 0.8826, 0.0469], ["As", 0.8764, 0.6259, 0.0438], ["In", 0.0283, 0.2726, 0.9954], ["In", 0.2672, 0.9843, 0.0034], ["In", 0.9868, 0.7521, 0.002], ["In", 0.2548, 0.5097, 0.0051], ["In", 0.4753, 0.2782, 0.0044], ["In", 0.7628, 0.9844, 0.0024], ["In", 0.531, 0.7808, 0.9996], ["In", 0.7567, 0.5178, 0.9999], ["O", 0.5596, 0.4123, 0.6127], ["O", 0.2628, 0.991, 0.6698], ["O", 0.3393, 0.0574, 0.7614], ["Nb", 0.7351, 0.65, 0.5316], ["O", 0.0089, 0.9179, 0.9314], ["N", 0.1229, 0.6265, 0.9152], ["N", 0.3379, 0.7862, 0.894], ["O", 0.1557, 0.1585, 0.7158], ["O", 0.9779, 0.9022, 0.8201], ["Hf", 0.0384, 0.1071, 0.464], ["N", 0.5933, 0.6529, 0.5071], ["Nb", 0.2582, 0.0648, 0.7146], ["O", 0.6072, 0.1351, 0.8863], ["O", 0.2653, 0.3181, 0.9088], ["O", 0.364, 0.5393, 0.8907], ["Nb", 0.316, 0.0249, 0.5535], ["O", 0.5029, 0.7895, 0.8379], ["O", 0.3209, 0.8725, 0.4186], ["O", 0.8171, 0.4771, 0.8604], ["O", 0.3686, 0.395, 0.7428], ["O", 0.3212, 0.9343, 0.8298], ["Nb", 0.311, 0.0853, 0.8065], ["N", 0.6535, 0.614, 0.4242], ["O", 0.6696, 0.2192, 0.825], ["O", 0.7047, 0.5553, 0.569], ["O", 0.0953, 0.1349, 0.8992], ["Nb", 0.155, 0.6363, 0.8073], ["O", 0.9633, 0.1735, 0.5775], ["O", 0.9491, 0.5395, 0.9036], ["Nb", 0.5997, 0.6333, 0.9354], ["O", 0.7956, 0.9652, 0.9185], ["Nb", 0.9701, 0.4156, 0.8482], ["O", 0.2825, 0.2456, 0.7956], ["Nb", 0.6341, 0.5397, 0.4656], ["O", 0.6787, 0.0806, 0.4982], ["Nb", 0.3532, 0.7968, 0.8448], ["O", 0.3969, 0.4423, 0.8235], ["O", 0.9972, 0.5014, 0.4587], ["O", 0.4483, 0.8002, 0.4711], ["O", 0.0721, 0.1219, 0.9743], ["O", 0.5999, 0.3457, 0.5423], ["O", 0.1984, 0.9329, 0.5654], ["O", 0.2164, 0.7605, 0.4744], ["O", 0.0983, 0.0116, 0.6175], ["O", 0.0922, 0.6001, 0.9902], ["Nb", 0.0598, 0.0523, 0.5723], ["O", 0.944, 0.9671, 0.4874], ["Nb", 0.8184, 0.433, 0.9119], ["O", 0.1444, 0.7392, 0.8527], ["O", 0.9777, 0.4667, 0.5821], ["O", 0.9596, 0.9929, 0.7617], ["O", 0.8629, 0.8663, 0.9803], ["O", 0.7224, 0.3433, 0.9445], ["O", 0.3626, 0.9249, 0.5157], ["O", 0.9788, 0.9311, 0.5555], ["Nb", 0.1847, 0.2406, 0.8772], ["O", 0.4919, 0.2747, 0.9493], ["O", 0.9285, 0.0265, 0.429], ["Hf", 0.8812, 0.3811, 0.4676], ["O", 0.9325, 0.6961, 0.9527], ["O", 0.8777, 0.3856, 0.4141], ["O", 0.7955, 0.5712, 0.4977], ["O", 0.3064, 0.6762, 0.8169], ["Nb", 0.7294, 0.3612, 0.835], ["Nb", 0.0265, 0.5365, 0.9507], ["O", 0.5578, 0.3218, 0.7028], ["O", 0.7384, 0.7452, 0.8355], ["N", 0.3945, 0.5754, 0.6072], ["O", 0.5198, 0.2322, 0.4818], ["O", 0.4742, 0.0418, 0.4421], ["Nb", 0.0309, 0.6684, 0.876], ["Nb", 0.3052, 0.3958, 0.7871], ["O", 0.7188, 0.0024, 0.8105], ["O", 0.9301, 0.2288, 0.4656], ["O", 0.3818, 0.7188, 0.546], ["Nb", 0.3121, 0.6861, 0.5897], ["O", 0.9165, 0.1256, 0.8272], ["O", 0.0741, 0.112, 0.5184], ["O", 0.1062, 0.6471, 0.4202], ["O", 0.106, 0.7558, 0.7798], ["Nb", 0.6149, 0.0759, 0.8386], ["Nb", 0.8629, 0.8251, 0.9298], ["O", 0.1287, 0.5491, 0.5218], ["N", 0.0334, 0.5639, 0.8366], ["O", 0.7242, 0.3198, 0.883], ["O", 0.7963, 0.3355, 0.5911], ["Nb", 0.6397, 0.7737, 0.8651], ["O", 0.843, 0.8143, 0.4213], ["O", 0.8758, 0.3598, 0.8131], ["Nb", 0.9339, 0.3229, 0.5627], ["Nb", 0.6648, 0.4075, 0.5802], ["O", 0.2858, 0.798, 0.6236], ["O", 0.6174, 0.4578, 0.8284], ["O", 0.3313, 0.3536, 0.5082], ["O", 0.0109, 0.7371, 0.4993], ["O", 0.2899, 0.5333, 0.952], ["N", 0.2464, 0.9841, 0.9459], ["O", 0.1633, 0.0288, 0.8013], ["O", 0.586, 0.869, 0.5378], ["Hf", 0.1104, 0.6195, 0.4743], ["O", 0.2272, 0.426, 0.5978], ["N", 0.51, 0.3722, 0.8907], ["O", 0.6342, 0.9387, 0.871], ["Nb", 0.3784, 0.4182, 0.6105], ["O", 0.3266, 0.1527, 0.5208], ["Nb", 0.8803, 0.0072, 0.806], ["O", 0.2483, 0.5284, 0.4624], ["O", 0.1099, 0.1288, 0.4141], ["O", 0.6402, 0.9291, 0.9664], ["Nb", 0.1206, 0.4836, 0.565], ["Nb", 0.2912, 0.8873, 0.4692], ["O", 0.8779, 0.4723, 0.9622], ["O", 0.6912, 0.9892, 0.4386], ["O", 0.6617, 0.6502, 0.9809], ["O", 0.7868, 0.8401, 0.4918], ["Nb", 0.1022, 0.034, 0.9366], ["O", 0.4771, 0.0802, 0.8208], ["Nb", 0.489, 0.7725, 0.5148], ["Nb", 0.4186, 0.3147, 0.7013], ["N", 0.0936, 0.3361, 0.5452], ["Nb", 0.6421, 0.9981, 0.9234], ["O", 0.8315, 0.7547, 0.5498], ["Nb", 0.4883, 0.4882, 0.8625], ["Nb", 0.8215, 0.9287, 0.4505], ["Nb", 0.9247, 0.8427, 0.5182], ["O", 0.3231, 0.3243, 0.4271], ["O", 0.924, 0.7742, 0.8867], ["O", 0.8693, 0.3505, 0.522], ["O", 0.175, 0.9379, 0.7379], ["O", 0.2757, 0.7509, 0.9564], ["O", 0.7177, 0.4101, 0.464], ["Hf", 0.4599, 0.2572, 0.53], ["O", 0.3802, 0.167, 0.7038], ["O", 0.4033, 0.3175, 0.5756], ["O", 0.4823, 0.9658, 0.9198], ["Hf", 0.3872, 0.4072, 0.9337], ["N", 0.3641, 0.0126, 0.6], ["O", 0.0764, 0.3949, 0.9578], ["O", 0.726, 0.5491, 0.9187], ["Nb", 0.3472, 0.4167, 0.4634], ["O", 0.2807, 0.153, 0.8556], ["O", 0.5154, 0.515, 0.9456], ["N", 0.1912, 0.5002, 0.786], ["O", 0.5079, 0.1085, 0.5503], ["O", 0.3511, 0.3745, 0.9857], ["Nb", 0.3687, 0.879, 0.9371], ["O", 0.1747, 0.6304, 0.5835], ["O", 0.3701, 0.3706, 0.6572], ["O", 0.4963, 0.7493, 0.9447], ["Nb", 0.6329, 0.0214, 0.5406], ["Nb", 0.2737, 0.6531, 0.9202], ["O", 0.1856, 0.9909, 0.4686], ["O", 0.4072, 0.8964, 0.9867], ["Nb", 0.6182, 0.2619, 0.92], ["O", 0.1968, 0.1378, 0.5676], ["O", 0.9424, 0.3404, 0.8901], ["O", 0.6613, 0.2049, 0.4232], ["N", 0.4882, 0.4829, 0.4541], ["Nb", 0.0873, 0.919, 0.7765], ["O", 0.5676, 0.6271, 0.8807], ["O", 0.1116, 0.3364, 0.8464], ["O", 0.1531, 0.2389, 0.4738], ["O", 0.6589, 0.1339, 0.9475], ["Nb", 0.2476, 0.9487, 0.6233], ["Nb", 0.5949, 0.1243, 0.4564], ["O", 0.7351, 0.0395, 0.5704], ["Nb", 0.1813, 0.2288, 0.5198], ["O", 0.7112, 0.7682, 0.9131]]}, "structure_after_r2scan": {"lattice_angstrom": [[12.219, 0.0, 0.0], [0.0, 12.219, 0.0], [0.0, 0.0, 38.701]], "sites_fractional": [["In", 0.0069, 0.0289, 0.3825], ["In", 0.2288, 0.2257, 0.3956], ["In", 0.0174, 0.509, 0.4006], ["In", 0.2285, 0.7454, 0.3952], ["In", 0.4618, 0.9612, 0.3943], ["In", 0.7644, 0.2973, 0.3981], ["In", 0.518, 0.5238, 0.3958], ["In", 0.7464, 0.7226, 0.3888], ["As", 0.129, 0.3767, 0.358], ["As", 0.3708, 0.1168, 0.3565], ["As", 0.1187, 0.8741, 0.353], ["As", 0.3727, 0.6301, 0.3585], ["As", 0.6193, 0.3818, 0.3556], ["As", 0.8607, 0.147, 0.3532], ["As", 0.6221, 0.8703, 0.3579], ["As", 0.8868, 0.6109, 0.3537], ["In", 0.0027, 0.2565, 0.3162], ["In", 0.2491, 0.9984, 0.3151], ["In", 0.9958, 0.7468, 0.3148], ["In", 0.2518, 0.498, 0.3173], ["In", 0.4977, 0.2461, 0.3173], ["In", 0.7488, 0.002, 0.3171], ["In", 0.4998, 0.7501, 0.3161], ["In", 0.7498, 0.4978, 0.3154], ["As", 0.125, 0.125, 0.2763], ["As", 0.375, 0.375, 0.2763], ["As", 0.125, 0.625, 0.2763], ["As", 0.375, 0.875, 0.2763], ["As", 0.625, 0.125, 0.2763], ["As", 0.875, 0.375, 0.2763], ["As", 0.625, 0.625, 0.2763], ["As", 0.875, 0.875, 0.2763], ["In", 0.0, 0.0, 0.2368], ["In", 0.25, 0.25, 0.2368], ["In", 0.0, 0.5, 0.2368], ["In", 0.25, 0.75, 0.2368], ["In", 0.5, 0.0, 0.2368], ["In", 0.75, 0.25, 0.2368], ["In", 0.5, 0.5, 0.2368], ["In", 0.75, 0.75, 0.2368], ["As", 0.125, 0.375, 0.1973], ["As", 0.375, 0.125, 0.1973], ["As", 0.125, 0.875, 0.1973], ["As", 0.375, 0.625, 0.1973], ["As", 0.625, 0.375, 0.1973], ["As", 0.875, 0.125, 0.1973], ["As", 0.625, 0.875, 0.1973], ["As", 0.875, 0.625, 0.1973], ["In", 0.0, 0.25, 0.1579], ["In", 0.25, 0.0, 0.1579], ["In", 0.0, 0.75, 0.1579], ["In", 0.25, 0.5, 0.1579], ["In", 0.5, 0.25, 0.1579], ["In", 0.75, 0.0, 0.1579], ["In", 0.5, 0.75, 0.1579], ["In", 0.75, 0.5, 0.1579], ["As", 0.125, 0.125, 0.1184], ["As", 0.375, 0.375, 0.1184], ["As", 0.125, 0.625, 0.1184], ["As", 0.375, 0.875, 0.1184], ["As", 0.625, 0.125, 0.1184], ["As", 0.875, 0.375, 0.1184], ["As", 0.625, 0.625, 0.1184], ["As", 0.875, 0.875, 0.1184], ["In", 0.9955, 0.0065, 0.0757], ["In", 0.2519, 0.2465, 0.0798], ["In", 0.0021, 0.497, 0.0802], ["In", 0.2537, 0.7461, 0.0772], ["In", 0.4988, 0.0014, 0.0803], ["In", 0.7507, 0.2491, 0.0765], ["In", 0.4977, 0.5057, 0.077], ["In", 0.7539, 0.7447, 0.0817], ["As", 0.1299, 0.375, 0.0419], ["As", 0.3746, 0.1216, 0.039], ["As", 0.1188, 0.8692, 0.0373], ["As", 0.3907, 0.6409, 0.0356], ["As", 0.6302, 0.3821, 0.0364], ["As", 0.8751, 0.1369, 0.0312], ["As", 0.6365, 0.8792, 0.0464], ["As", 0.8755, 0.6217, 0.0429], ["In", 0.0245, 0.2665, 0.9939], ["In", 0.2673, 0.9764, 0.0024], ["In", 0.9857, 0.7438, 0.9999], ["In", 0.2561, 0.5041, 0.0051], ["In", 0.478, 0.2721, 0.0041], ["In", 0.7595, 0.9769, 0.0003], ["In", 0.5371, 0.7796, 0.9966], ["In", 0.7569, 0.5146, 0.9981], ["O", 0.5862, 0.4167, 0.6065], ["O", 0.2807, 0.9727, 0.6687], ["O", 0.3383, 0.0436, 0.7601], ["Nb", 0.7649, 0.6502, 0.5198], ["O", 0.0037, 0.9052, 0.9307], ["N", 0.1225, 0.6234, 0.9143], ["N", 0.3337, 0.776, 0.8936], ["O", 0.1558, 0.1371, 0.7096], ["O", 0.9759, 0.8913, 0.8173], ["Hf", 0.0482, 0.0961, 0.4645], ["N", 0.6183, 0.6445, 0.4991], ["Nb", 0.2622, 0.0477, 0.712], ["O", 0.6055, 0.1209, 0.886], ["O", 0.2659, 0.3031, 0.9089], ["O", 0.3615, 0.5272, 0.8907], ["Nb", 0.344, 0.0196, 0.5524], ["O", 0.4946, 0.776, 0.8377], ["O", 0.331, 0.8713, 0.4168], ["O", 0.808, 0.4662, 0.8627], ["O", 0.3761, 0.3805, 0.7416], ["O", 0.3151, 0.9193, 0.8274], ["Nb", 0.3055, 0.0714, 0.8047], ["N", 0.6641, 0.6047, 0.4191], ["O", 0.6666, 0.207, 0.8254], ["O", 0.7286, 0.5522, 0.5576], ["O", 0.0928, 0.1212, 0.8981], ["Nb", 0.1545, 0.6196, 0.8053], ["O", 0.9856, 0.1678, 0.5766], ["O", 0.9553, 0.5232, 0.8995], ["Nb", 0.5966, 0.6214, 0.9343], ["O", 0.7913, 0.9542, 0.9176], ["Nb", 0.9649, 0.4139, 0.8523], ["O", 0.2773, 0.2321, 0.792], ["Nb", 0.6541, 0.526, 0.4594], ["O", 0.6991, 0.0616, 0.4984], ["Nb", 0.3441, 0.7831, 0.8441], ["O", 0.3936, 0.4228, 0.8228], ["O", 0.021, 0.4931, 0.4586], ["O", 0.4653, 0.7927, 0.4675], ["O", 0.0656, 0.1137, 0.9728], ["O", 0.6242, 0.3383, 0.538], ["O", 0.23, 0.9234, 0.5663], ["O", 0.2379, 0.7525, 0.4709], ["O", 0.1276, 0.0128, 0.6163], ["O", 0.0895, 0.5932, 0.9883], ["Nb", 0.0827, 0.0484, 0.572], ["O", 0.9455, 0.9518, 0.4907], ["Nb", 0.8141, 0.4165, 0.9134], ["O", 0.1451, 0.7339, 0.8513], ["O", 0.0089, 0.4564, 0.5812], ["O", 0.9561, 0.9658, 0.7569], ["O", 0.8577, 0.8541, 0.9789], ["O", 0.7174, 0.3289, 0.9452], ["O", 0.3827, 0.9165, 0.5142], ["O", 0.0101, 0.919, 0.5571], ["Nb", 0.1814, 0.2305, 0.8773], ["O", 0.4876, 0.2626, 0.9488], ["O", 0.94, 0.0059, 0.4312], ["Hf", 0.9015, 0.3774, 0.4664], ["O", 0.9279, 0.6827, 0.951], ["O", 0.9069, 0.3782, 0.4123], ["O", 0.8132, 0.5504, 0.4883], ["O", 0.3038, 0.6577, 0.8171], ["Nb", 0.7267, 0.3485, 0.8357], ["Nb", 0.0277, 0.5287, 0.9489], ["O", 0.5694, 0.2949, 0.7057], ["O", 0.7302, 0.7377, 0.8333], ["N", 0.417, 0.5656, 0.6046], ["O", 0.546, 0.2147, 0.4805], ["O", 0.4839, 0.0243, 0.4435], ["Nb", 0.0324, 0.6638, 0.8744], ["Nb", 0.3064, 0.3803, 0.785], ["O", 0.7118, 0.9908, 0.8087], ["O", 0.946, 0.2219, 0.465], ["O", 0.4078, 0.7016, 0.5414], ["Nb", 0.3393, 0.6783, 0.5865], ["O", 0.9131, 0.1123, 0.8165], ["O", 0.0917, 0.102, 0.5178], ["O", 0.1172, 0.6436, 0.4197], ["O", 0.1075, 0.7399, 0.7778], ["Nb", 0.6108, 0.0634, 0.8374], ["Nb", 0.8583, 0.8134, 0.9285], ["O", 0.1616, 0.538, 0.52], ["N", 0.0325, 0.5568, 0.8359], ["O", 0.7215, 0.3034, 0.8837], ["O", 0.8195, 0.3365, 0.5874], ["Nb", 0.6331, 0.7618, 0.8638], ["O", 0.8605, 0.7946, 0.4216], ["O", 0.8753, 0.3507, 0.8168], ["Nb", 0.9589, 0.3187, 0.5611], ["Nb", 0.692, 0.4105, 0.5736], ["O", 0.3202, 0.7905, 0.6204], ["O", 0.6152, 0.4451, 0.8283], ["O", 0.3563, 0.3443, 0.5058], ["O", 0.0407, 0.7286, 0.5005], ["O", 0.2819, 0.5194, 0.9514], ["N", 0.2409, 0.9732, 0.9451], ["O", 0.1596, 0.0157, 0.7985], ["O", 0.6086, 0.8541, 0.5341], ["Hf", 0.1343, 0.6101, 0.4736], ["O", 0.2606, 0.415, 0.5938], ["N", 0.5091, 0.359, 0.8899], ["O", 0.6305, 0.9268, 0.8698], ["Nb", 0.4129, 0.4078, 0.6091], ["O", 0.3486, 0.1435, 0.5179], ["Nb", 0.874, 0.9881, 0.8004], ["O", 0.2691, 0.5199, 0.4584], ["O", 0.1127, 0.1192, 0.4139], ["O", 0.6364, 0.9148, 0.9654], ["Nb", 0.152, 0.4728, 0.5635], ["Nb", 0.3091, 0.8827, 0.4679], ["O", 0.8783, 0.4612, 0.9613], ["O", 0.7036, 0.9583, 0.4414], ["O", 0.6604, 0.6457, 0.9796], ["O", 0.8112, 0.7971, 0.4926], ["Nb", 0.0954, 0.0232, 0.9361], ["O", 0.4729, 0.0672, 0.8196], ["Nb", 0.5109, 0.7597, 0.5101], ["Nb", 0.4309, 0.2992, 0.7011], ["N", 0.1182, 0.3259, 0.5426], ["Nb", 0.6372, 0.985, 0.9219], ["O", 0.8644, 0.7311, 0.5499], ["Nb", 0.4838, 0.4742, 0.8618], ["Nb", 0.8373, 0.9036, 0.4526], ["Nb", 0.9518, 0.8262, 0.522], ["O", 0.3383, 0.314, 0.425], ["O", 0.9195, 0.7635, 0.8852], ["O", 0.8933, 0.3513, 0.5205], ["O", 0.1767, 0.9234, 0.7364], ["O", 0.2779, 0.7389, 0.957], ["O", 0.7379, 0.39, 0.4527], ["Hf", 0.4833, 0.2475, 0.528], ["O", 0.3819, 0.1555, 0.7027], ["O", 0.433, 0.3035, 0.5744], ["O", 0.479, 0.9532, 0.9185], ["Hf", 0.3841, 0.3962, 0.9337], ["N", 0.3901, 0.0115, 0.5995], ["O", 0.0743, 0.3865, 0.9562], ["O", 0.7256, 0.538, 0.9204], ["Nb", 0.3656, 0.4067, 0.4608], ["O", 0.2735, 0.1471, 0.8525], ["O", 0.5117, 0.5045, 0.9455], ["N", 0.1922, 0.4862, 0.7838], ["O", 0.5231, 0.0946, 0.5483], ["O", 0.3526, 0.3679, 0.9858], ["Nb", 0.3634, 0.8696, 0.9365], ["O", 0.2025, 0.6205, 0.5818], ["O", 0.4018, 0.3607, 0.6555], ["O", 0.4945, 0.7382, 0.9428], ["Nb", 0.6507, 0.0065, 0.5404], ["Nb", 0.2739, 0.6426, 0.9204], ["O", 0.1983, 0.9807, 0.4683], ["O", 0.4061, 0.8886, 0.9854], ["Nb", 0.6138, 0.2468, 0.9198], ["O", 0.2218, 0.1298, 0.5652], ["O", 0.9344, 0.3267, 0.893], ["O", 0.6703, 0.1722, 0.4198], ["N", 0.5067, 0.4703, 0.4506], ["Nb", 0.0859, 0.9014, 0.7739], ["O", 0.5661, 0.6135, 0.8801], ["O", 0.1048, 0.3316, 0.8497], ["O", 0.1709, 0.2241, 0.4715], ["O", 0.6538, 0.1192, 0.9477], ["Nb", 0.2753, 0.9393, 0.6206], ["Nb", 0.6109, 0.1001, 0.456], ["O", 0.7552, 0.0205, 0.5697], ["Nb", 0.2027, 0.217, 0.5175], ["O", 0.7076, 0.7577, 0.9112]]}, "definitions": "The barrier for holes is the channel's valence edge less the insulator's, and that for electrons is the insulator's conduction edge less the channel's. By our own rule, the glass's valence edge passes over one filled level for every 20 anions, which in oxides usually puts it 0.2 to 0.7 eV under the highest, and with nitrogen can put it further. Its conduction edge passes over up to as many empty levels that are spread over fewer than ten atoms.", "run_times": ["r²SCAN and HSE06 on the channel's crystal in our DFT code (8 atoms): 52 s on 16 vCPUs (AMD EPYC).", "melt, quench and vibrations of the glass with PET-MAD, 6 runs (100 atoms): 1,738 to 2,160 s each on 4 vCPUs (AMD EPYC).", "r²SCAN relaxation of the glass in our DFT code, 6 runs (100 atoms): 207 to 495 s each on 16 vCPUs (AMD EPYC, Intel Xeon).", "levels of the glass in our DFT code, once with HSE06 and twice with dielectric-dependent PBE0, 6 runs (100 atoms): 319 to 639 s each on 16 vCPUs (AMD EPYC, Intel Xeon).", "melt and quench of the insulator on the channel with PET-MAD, 10 runs (256 atoms): 662 to 1,524 s each on 16 vCPUs (AMD EPYC, Intel Xeon).", "r²SCAN relaxation of the stack in our DFT code, 10 runs (256 atoms): 535 to 1,210 s each on 16 vCPUs (AMD EPYC, Intel Xeon)."]}